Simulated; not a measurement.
{"formula": "YbVO4", "space_group": "I4_1/amd", "property": "the optical frequencies, with the atoms that move in each", "method": {"name": "lattice dynamics at Γ, starting from the crystal as relaxed in PBE+U (U = 2.4 eV on V)", "program": "our DFT code", "run_in": "PBE+U", "as_run": ["Our DFT code calculated the vibrations at Γ by perturbation theory in PBE+U, for the relaxed crystal, in its magnetic order and averaged over that order's domains."], "in_general": "The harmonic frequencies at the zone centre of the primitive cell are calculated in the ground state's own method and magnetic order, for a metal or an insulator. They leave out the longitudinal shift, anharmonicity and the rest of the zone, so they can't show that a crystal is stable. Against 15 or more crystals' measurements, r²SCAN's and HSE06's highest frequency was typically 2 or 3% off, more if soft. Our DFT code gives the force constants, or VASP the forces on displaced atoms, from which our own scripts take them. The scripts impose the crystal's symmetry and the acoustic sum rule, and find the modes."}, "structure": {"origin_choice": 2, "cell": {"a": 7.143, "c": 6.302}, "sites": [["Yb", "4a", 0, 0.75, 0.125], ["V", "4b", 0, 0.25, 0.375], ["O", "16h", 0, 0.0641, 0.2013]], "relaxed_in": "PBE+U (U = 2.4 eV on V)", "starting_structure": "a calculated one from the Materials Project"}, "values": {"lowest_optical_vibration_at_Γ_in_cm⁻¹": 85, "highest_vibration_at_Γ_without_the_longitudinal_shift_in_cm⁻¹": 866}, "notes_on_the_results": {"notes": ["Our DFT code calculated the vibrations at Γ by perturbation theory in PBE+U, for the relaxed crystal, in its magnetic order and averaged over that order's domains.", "Optical vibrations at Γ in cm⁻¹, each with the element that has the largest share of its kinetic energy: 85 (100% O), 91 (×2, 86% Yb), 94 (97% Yb), 142 (×2, 87% O), 152 (52% O), 160 (×2, 36% Yb), 170 (100% O), 215 (×2, 52% O), 219 (×2, 96% O), 239 (52% O), 250 (100% O), 296 (×2, 82% O), 335 (100% O), 340 (100% O), 369 (×2, 86% O), 404 (100% O), 404 (61% O), 450 (79% O), 737 (×2, 67% O), 739 (64% O), 770 (68% O), 784 (×2, 70% O), 846 (100% O), 866 (100% O).", "Each element's frequency in cm⁻¹, if one of its atoms moved in every primitive cell, all in step, with the other atoms held, as a root mean square over sites and directions: Yb 113, V 475 and O 464. The root mean square of all the frequencies at Γ, with the three acoustic ones as zero, is 428 cm⁻¹."]}, "run_times": {"this_calculation": ["Our DFT code, PBE+U DFPT Γ-point phonons with their ground state (12 atoms, 576 k-points, spin-polarised): 60 min on 16 vCPUs (AMD EPYC)."]}}